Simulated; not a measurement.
{"formula": "Li4SnS4", "space_group": "Pnma", "property": "band gap under pressure", "method": {"name": "r²SCAN, from cells of slightly less and more volume with the shape and atoms relaxed, at 0 K", "program": "dft", "known_error": "In our tests of r²SCAN on nine mostly stiff crystals without moments, the gap's dE/d ln V was on average 1.0 eV from the measured one and its dE/dP 7 meV per GPa, though a soft crystal's error per GPa can be many times that."}, "notes": ["The slopes leave out spin–orbit coupling, which can change them.", "The remaining notes are on the crystal's structure and ground state.", "The gap in r²SCAN is typically 20 to 30% too narrow, by our tests."], "caution": "Some of these results are doubtful; see the notes after them.", "values": {"gap_slope_with_pressure_meV_per_GPa": 0.9, "gap_slope_with_log_volume_eV": -0.03, "least_direct_gap_slope_with_log_volume_eV": -0.03, "hydrostatic_bulk_modulus_GPa": 33.3}, "structure": {"cell": {"a": 14.254, "b": 7.89, "c": 6.349}, "sites": [["Li", "4a", 0, 0, 0], ["Li", "4c", 0.0911, 0.25, 0.3732], ["Li", "8d", 0.1775, 0.5041, 0.822], ["Sn", "4c", 0.4084, 0.25, 0.8578], ["S", "4c", 0.0692, 0.25, 0.7648], ["S", "4c", 0.418, 0.25, 0.2342], ["S", "8d", 0.1603, 0.0003, 0.2135]], "relaxed_in": "r²SCAN", "starting_structure": "a calculated one from the Materials Project"}, "ground_state": {"method": "r²SCAN", "program": "dft", "energy_above_hull_meV_per_atom": 0, "band_gap_eV": 2.87, "band_gap_with_spin_orbit_eV": 2.86, "magnetic_order": "none"}, "notes_on_the_results": {"notes": ["With 2% less and more volume (steps of 0.02 in ln V), and the shape and atoms relaxed, the pressure changes by +0.70 and −0.64 GPa, which is a bulk modulus of 33.3 GPa. Each 1% of volume changes a by 0.31%, b by 0.35% and c by 0.34%.", "The r²SCAN gap changes by 0 meV when squeezed and by −1 meV when stretched, so dE/d ln V is −0.03 eV and dE/dP is 0.9 meV per GPa.", "The gap stays direct, so the least direct gap has nearly the same slope.", "A slope of under 1 eV in the volume is within the method's error, so even its sign is unsure.", "The remaining notes are on the crystal's structure and ground state.", "Learned potentials relaxed some other structures of this formula and put them higher, and DFT didn't calculate them, so one may still be lower."]}, "run_times": {"this_property": ["r²SCAN relaxation in a fixed cell, 6 runs (36 atoms, 60 k-points): from 20 s (3 steps) to 36 s (5 steps) on 16 vCPUs (AMD EPYC), summing to 2.7 min.", "r²SCAN single point with band energies, 3 runs (36 atoms, 18 k-points, bands at 24 k-points): 9 to 16 s each on 16 vCPUs (AMD EPYC), summing to 38 s.", "Together these used 54 vCPU-minutes."]}}